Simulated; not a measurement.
{"formula": "ZnWO4", "space_group": "P2/c", "property": "the gap in a hybrid made for molecules, with unscreened exchange at long range", "method": {"name": "a long-range corrected hybrid, starting from the crystal as relaxed in r²SCAN", "program": "dft", "settings": {"hybrid": "LC-wPBE"}, "run_in": "LC-ωPBE", "as_run": ["The DFT code calculated the crystal as relaxed in r²SCAN, with no atom moved, in LC-ωPBE, which has no exact exchange at short range and 100% at long range, on PBE."], "in_general": "CAM-B3LYP (Yanai et al., 2004) and LC-ωPBE (Vydrov and Scuseria, 2006) lack a crystal's screening. Spin–orbit coupling and zero-point motion are left out. Allowing for those, in our tests CAM-B3LYP's gaps were 1 to 3 eV too wide in semiconductors and main-group oxides, and LC-ωPBE's 4 to 5, reaching 5 and 7 with partly filled d shells. CAM-B3LYP was within about 1 eV in alkali halides and alkaline-earth fluorides. The DFT code gives the levels and the moments. Our own scripts find the band edges, taking levels between the k-mesh's points from a like hybrid of shorter range."}, "notes": ["The DFT code calculated the crystal as relaxed in r²SCAN, with no atom moved, in LC-ωPBE, which has no exact exchange at short range and 100% at long range, on PBE."], "structure": {"cell": {"a": 4.675, "b": 5.725, "c": 4.912, "beta": 90.57}, "sites": [["Zn", "2e", 0, 0.1797, 0.25], ["W", "2f", 0.5, 0.683, 0.25], ["O", "4g", 0.2438, 0.124, 0.5969], ["O", "4g", 0.2832, 0.394, 0.0635]], "relaxed_in": "r²SCAN", "starting_structure": "a measured one from the Crystallography Open Database"}, "values": {"band_gap_by_LC-ωPBE_in_eV": 9.75}, "notes_on_the_results": {"notes": ["Band gap (LC-ωPBE): 9.75 eV, indirect, from a point near k = (0.24, 0.5, 0.39) to the zone-boundary point k = (0, 0.5, 0). The least direct gap is 9.81 eV, at the zone-boundary point k = (0, 0.5, 0). r²SCAN's own gap is 3.29 eV, from a point near k = (0.01, 0.17, 0.28) to the zone-boundary point k = (0, 0.5, 0), and its least direct gap is 3.34 eV. Here k is in the reciprocal axes of the conventional cell."]}, "run_times": {"this_calculation": ["LC-ωPBE single point (12 atoms, 48 k-points): 76 s on 16 vCPUs (Intel Xeon).", "The DFT code, double-range-separated hybrid single point with band energies (12 atoms, 48 k-points, bands at 8 k-points): 63 s on 16 vCPUs (Intel Xeon).", "Together these used 37 vCPU-minutes."]}}